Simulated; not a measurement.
{"material": "amorphous Ta₈₀Nb₁₁Ba₉ oxide", "family": "optical oxide films and glasses", "design": {"base": "Ta", "second": "Ba", "second_percent": 9, "third": "Nb", "third_percent": 11, "fourth": null, "fourth_percent": 0}, "nominal_atomic_percent": {"Ba": 2.67, "Nb": 3.27, "O": 70.28, "Ta": 23.77}, "method": "One cell of this glass, which learned potentials quenched from the melt and DFT then relaxed. One cell's values scatter about the glass's. Springs kept the hot anions from pairing. So fast a quench leaves more disorder than a real glass has, and the composition may really crystallise or unmix. VASP then calculated the cells in r²SCAN+rVV10 at one k-point, without spin. A cell counts as relaxed if no force is over 0.15 eV/Å. A learned potential proposes how the ions follow a strain or a field, and directions in which it slides are pinned. That can leave one cell's modulus a fifth too high. The moduli are Voigt's averages, an upper bound. Neighbours are counted within 1.32 times the cation's usual distance to its three nearest anions, and their means are over the cations. The mean bond length averages each kind of bond's median. The formation energy is from the elements' crystals and molecules, whose runs had their own cutoff and k-meshes, with no correction. The electrons' responses are plain r²SCAN's. The spectrum is of independent electrons on a finer mesh, with the empty bands raised by HSE06's shift. Tauc's line is fitted where α is 30,000 to 200,000 per cm, and no gap is given where it ends well below the cells' lowest transitions. The index is at 633 nm, from ε∞ in a finite field, with that spectrum's dispersion.", "check_against_measurements": {"summary": "Against measurements on dense films and bulk glasses of oxides and oxynitrides, this method's mean error, and its root-mean-square error in a change, were: density 1% low and 5% (45 cases); Young's modulus 18% low and 21% (29 cases); index 1% high and 3% (34 cases); dielectric constant κ 3% low and 37% (76 cases); Tauc gap 13% low and 23% (31 cases, and 1 with no value). Over amorphous materials of all sorts, they were 1% high and 2% for 50 bond lengths, and 1% high and 13% for 53 coordination numbers. No formation energy or thermal conductivity was compared.", "properties": {"density": {"bar": "met", "least_change_taken_as_resolved": "12%"}, "Young's modulus": {"bar": "missed, with an error in a change of 21% (23% among films), against a bar of 11% and 64% for predicting no change", "least_change_taken_as_resolved": "26%"}, "refractive index": {"bar": "missed, with an error in a change of 4.1% among films, against a bar of 3.5% and 19% for predicting no change", "least_change_taken_as_resolved": "7%"}, "dielectric constant κ": {"bar": "missed, with an error in a change of 37% (45% among films), against a bar of 15% and 90% for predicting no change", "least_change_taken_as_resolved": "57%"}, "Tauc gap": {"bar": "missed, with an error in a change of 23%, against a bar of 9% and 39% for predicting no change", "least_change_taken_as_resolved": "26%"}, "mean bond length": {"bar": "missed, with an error in a change of 2.7% among films, against a bar of 2% and 22% for predicting no change", "least_change_taken_as_resolved": "4%"}, "mean coordination number": {"bar": "missed, with an error in a change of 13% (15% among films), against a bar of 10% and 69% for predicting no change", "least_change_taken_as_resolved": "17%"}}}, "atoms_in_the_cell": {"Ba": 2, "Nb": 4, "O": 72, "Ta": 24}, "density_g_per_cm3": 7.114, "youngs_modulus_gpa": 93.432, "mean_coordination": 6.033, "mean_bond_length_angstrom": 2.072, "formation_energy_ev_per_atom": -3.039, "static_dielectric_constant": 25.302, "refractive_index": 2.123, "tauc_gap_ev": 4.488, "bulk_modulus_gpa": 68.571, "shear_modulus_gpa": 36.7, "electronic_dielectric_constant": 4.314, "hse06_gap_between_levels_at_gamma_ev": 4.612, "failures": [], "structure_from_the_learned_potential": {"cubic_cell_side_angstrom": 11.366, "positions_angstrom": {"Ba": [[8.289, 1.077, 9.678], [5.883, 6.699, 5.558]], "Nb": [[1.322, 2.259, 9.757], [1.653, 6.908, 0.218], [10.306, 4.703, 10.281], [4.466, 0.987, 9.706]], "O": [[1.878, 9.898, 8.299], [4.821, 11.174, 2.451], [2.698, 8.314, 6.388], [8.705, 7.887, 8.092], [10.465, 5.911, 3.089], [9.858, 11.079, 2.409], [6.992, 3.69, 4.936], [9.461, 5.105, 0.726], [0.504, 5.452, 11.076], [2.5, 1.366, 2.532], [7.717, 0.009, 0.855], [1.858, 1.411, 7.959], [7.62, 4.617, 2.228], [7.755, 2.742, 7.268], [9.394, 9.183, 0.405], [3.25, 7.36, 1.194], [6.34, 9.21, 5.269], [0.103, 0.748, 9.754], [2.627, 0.283, 10.28], [10.961, 5.762, 5.738], [2.237, 7.577, 3.767], [5.573, 0.142, 4.882], [0.597, 10.269, 0.465], [3.743, 3.33, 1.055], [9.839, 8.448, 3.124], [10.741, 9.713, 9.283], [5.174, 10.618, 9.661], [3.109, 5.52, 10.608], [1.146, 10.692, 5.828], [2.306, 5.189, 2.057], [0.448, 7.777, 1.254], [3.262, 2.753, 9.725], [6.713, 7.049, 9.724], [5.454, 4.207, 9.208], [8.404, 6.917, 5.115], [4.474, 2.753, 3.876], [0.532, 3.806, 9.016], [8.654, 1.263, 4.497], [4.206, 10.945, 7.237], [6.692, 2.009, 2.592], [1.828, 3.376, 3.891], [1.773, 3.987, 6.632], [7.576, 7.386, 1.096], [8.056, 4.852, 10.134], [1.579, 8.244, 10.176], [3.987, 7.833, 9.008], [1.194, 6.45, 7.944], [4.802, 8.001, 3.386], [3.364, 10.333, 4.388], [9.406, 3.879, 4.238], [5.501, 1.806, 10.871], [11.362, 8.321, 5.356], [3.331, 5.467, 4.703], [5.372, 1.759, 8.153], [7.066, 9.699, 2.687], [0.874, 9.837, 3.196], [9.552, 6.87, 10.255], [7.041, 5.301, 7.405], [7.66, 9.586, 10.024], [9.969, 2.981, 10.488], [9.875, 5.212, 8.343], [5.762, 5.075, 0.327], [9.204, 2.377, 1.84], [3.027, 1.497, 5.494], [0.117, 3.568, 2.029], [1.372, 2.534, 0.199], [10.382, 3.177, 6.556], [5.739, 8.99, 0.166], [5.159, 5.315, 3.036], [7.453, 0.004, 7.335], [6.074, 8.96, 7.752], [4.682, 3.915, 6.387]], "Ta": [[2.472, 0.178, 6.779], [5.426, 9.743, 3.663], [7.518, 5.638, 0.545], [10.065, 7.118, 4.505], [8.783, 2.775, 5.594], [10.876, 9.52, 1.966], [1.619, 9.059, 4.785], [3.018, 3.733, 5.257], [4.271, 4.169, 10.791], [9.858, 4.266, 2.434], [8.372, 0.933, 2.474], [1.075, 10.493, 10.072], [6.148, 3.664, 3.294], [2.022, 3.206, 1.948], [5.631, 8.689, 9.556], [7.434, 9.411, 0.831], [9.34, 8.661, 9.787], [5.991, 3.484, 7.601], [8.106, 6.173, 8.652], [6.024, 10.594, 6.616], [0.121, 4.77, 7.153], [3.83, 0.81, 3.698], [3.494, 6.466, 2.886], [2.278, 7.971, 8.176]]}}, "structure_relaxed_by_dft": {"cubic_cell_side_angstrom": 11.275, "positions_angstrom": {"Ba": [[8.165, 1.41, 9.926], [5.487, 7.088, 6.061]], "Nb": [[0.957, 2.2, 9.698], [1.897, 6.851, 0.274], [10.352, 4.747, 10.179], [4.291, 1.026, 9.427]], "O": [[1.838, 9.875, 8.168], [4.818, 11.148, 2.492], [2.789, 8.302, 6.306], [8.666, 7.747, 8.029], [9.979, 5.774, 3.163], [9.873, 10.959, 2.177], [6.915, 3.225, 5.186], [9.41, 4.831, 0.698], [0.554, 5.518, 10.954], [2.393, 1.398, 2.458], [7.578, 11.185, 0.799], [1.309, 1.479, 7.788], [7.573, 4.483, 2.287], [8.01, 2.877, 7.461], [9.344, 8.996, 0.426], [3.471, 7.362, 1.217], [6.092, 9.498, 5.453], [11.105, 0.581, 9.77], [2.385, 0.457, 10.018], [10.626, 5.646, 5.723], [2.292, 7.437, 3.748], [5.375, 0.506, 4.943], [0.72, 10.125, 0.482], [3.714, 3.301, 0.946], [9.756, 8.373, 3.115], [10.759, 9.348, 9.198], [4.662, 10.494, 9.866], [3.176, 5.494, 10.45], [1.083, 10.571, 5.715], [2.351, 5.265, 1.936], [0.597, 7.666, 1.275], [3.157, 2.715, 9.436], [6.583, 7.029, 9.448], [5.465, 4.071, 8.975], [8.113, 7.085, 5.162], [4.406, 2.744, 3.783], [0.627, 3.946, 8.897], [8.627, 0.945, 4.281], [4.035, 0.066, 7.384], [6.658, 1.977, 2.565], [1.867, 3.521, 3.805], [1.764, 4.069, 6.537], [7.485, 7.209, 1.125], [7.99, 4.668, 10.003], [1.84, 8.215, 10.134], [4.168, 7.81, 8.667], [1.218, 6.503, 7.847], [4.884, 7.923, 3.501], [3.382, 10.212, 4.343], [9.271, 3.398, 4.235], [5.37, 1.872, 10.579], [11.265, 8.149, 5.317], [3.553, 5.47, 4.784], [5.811, 1.52, 8.029], [7.038, 9.642, 2.769], [0.919, 9.73, 3.184], [9.326, 6.695, 10.267], [6.957, 5.276, 7.181], [7.593, 9.477, 10.011], [10.256, 2.888, 10.278], [9.819, 5.191, 8.283], [5.79, 4.862, 0.208], [9.084, 2.271, 1.619], [2.784, 1.512, 5.383], [0.126, 3.573, 2.026], [1.371, 2.552, 0.151], [10.384, 2.918, 6.496], [5.708, 8.853, 0.21], [5.181, 5.151, 2.936], [7.745, 0.564, 6.549], [6.176, 9.668, 7.905], [4.597, 3.504, 6.387]], "Ta": [[2.212, 0.272, 6.78], [5.347, 9.717, 3.742], [7.51, 5.451, 0.564], [9.788, 7.064, 4.55], [8.699, 2.277, 5.699], [10.879, 9.338, 1.933], [1.608, 8.888, 4.773], [3.036, 3.732, 5.232], [4.251, 4.028, 10.557], [9.698, 4.045, 2.508], [8.35, 0.793, 2.382], [1.022, 10.368, 9.975], [6.165, 3.517, 3.416], [2.018, 3.247, 1.891], [5.602, 8.839, 9.519], [7.399, 9.222, 0.929], [9.241, 8.5, 9.728], [6.154, 3.423, 7.399], [7.961, 6.044, 8.574], [6.021, 11.158, 6.629], [0.0, 4.549, 7.031], [3.691, 0.831, 3.666], [3.649, 6.387, 2.896], [2.307, 7.937, 8.117]]}}, "run_times": ["melt and quench on the learned potential PET-MAD-S 1.6 (with VASP's single points, to correct its pressure), 6 runs (97 to 104 atoms): 6,712 to 7,752 s each on 4 vCPUs (AMD EPYC).", "r²SCAN+rVV10 relaxation in VASP, 6 runs (97 to 104 atoms): 1,043 to 2,399 s each on 16 vCPUs (AMD EPYC, Intel Xeon).", "r²SCAN response to a field in VASP, 4 runs (97 to 104 atoms): 2,099 to 3,284 s each on 16 vCPUs (AMD EPYC).", "r²SCAN response to a field in VASP (again, by damped steps, as the Born charges had missed their sum rule) (97 atoms): 3,897 s on 16 vCPUs (AMD EPYC).", "r²SCAN+rVV10 force constants in VASP, 4 runs (97 to 104 atoms): 842 to 926 s each on 16 vCPUs (AMD EPYC, Intel Xeon).", "r²SCAN+rVV10 elastic constants in VASP, 6 runs (97 to 104 atoms): 1,165 to 2,050 s each on 16 vCPUs (AMD EPYC, Intel Xeon).", "HSE06 levels in VASP, 4 runs (97 to 104 atoms): 397 to 438 s each on 16 vCPUs (AMD EPYC).", "r²SCAN optical spectrum in VASP, 4 runs (97 to 104 atoms): 789 to 1,595 s each on 16 vCPUs (AMD EPYC, Intel Xeon)."]}